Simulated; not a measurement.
{"formula": "Ba2LaAl2As4", "space_group": "C2/m", "property": "optical response and colour of a metal", "method": {"name": "r²SCAN+rVV10", "program": "dft", "known_error": "In our tests on 21 metals, its reflectance near 633 nm missed the measured one by 4 percentage points in the median, but by 19 to 28 in copper, TiN and AuAl₂, and in an earlier test by 38 in VN."}, "notes": ["The spectrum is that of independent particles, without local fields or spin–orbit coupling. The free electrons' damping isn't calculated, but taken as 0.1 eV. The transitions between bands are smeared by 0.1 eV, and their lifetimes, which would smooth peaks and dips, are left out.", "A reflectance is a flat surface's at normal incidence, and the colour is that of its mirror reflection in daylight. They and ε are means over polarisations. The film is free-standing and has that mean ε, and the sunlight is AM1.5G. The sphere is far smaller than the wavelength, and a value for a range is a mean over photon energy.", "r²SCAN+rVV10 misplaces the f levels of La, so the transitions from or to them are unreliable.", "The lowest plasmon is taken as the first energy at which ε₁ rises through zero with an ε₂ under 2, or under 5 if that zero is sharp. The strongest peak of energy loss can lie far higher. Over 8 eV ε₁ often grazes zero, so the plasmon can be many eV wide, and another zero could have counted. Its energy hasn't been tested against measurement."], "values": {"unscreened_plasma_energy_of_free_electrons_eV": 2.45, "least_unscreened_plasma_energy_over_polarisations_eV": 1.39, "polarisation_of_plasmon_and_onset": "in the direction in which the crystal conducts best", "lowest_plasmon_eV": 12.15, "interband_onset_eV": null, "reflectance_percent": {"450 nm": 34, "550 nm": 32, "633 nm": 31, "650 nm": 30}, "permittivity_at_633_nm": {"ε1": 10, "ε2": 4.6}, "interband_ε2": {"0.5 eV": 14, "0.75 eV": 7.0, "1 eV": 3.8, "1.25 eV": 2.7, "1.5 eV": 2.2, "2 eV": 4.7, "3 eV": 9.2, "5 eV": 11}, "colour_CIELAB": {"L*": 63, "a*": 0, "b*": -4, "C*": 4}, "sunlight_absorbed_by_an_opaque_piece_percent": 67, "daylight_through_a_10_nm_film_percent": 50, "width_of_hyperbolic_range_eV": 0.13, "absorption_of_a_small_sphere_in_water_um2_per_um3": {"400 to 700 nm": 7.2, "700 to 1350 nm": 7.0}, "mean_interband_ε2_from_800_to_2500_nm": 5.2}, "structure": {"cell": {"a": 15.864, "b": 4.295, "c": 7.75, "beta": 110.21}, "sites": [["Ba", "4i", 0.1285, 0, 0.552], ["La", "2a", 0, 0, 0], ["Al", "4i", 0.324, 0, 0.0145], ["As", "4i", 0.2105, 0, 0.1798], ["As", "4i", 0.4727, 0, 0.2532]], "relaxed_in": "r²SCAN+rVV10", "starting_structure": "a calculated one from the Alexandria database"}, "ground_state": {"method": "r²SCAN+rVV10", "program": "dft", "energy_above_hull_meV_per_atom": 81, "magnetic_order": "none"}, "notes_on_the_results": {"notes": ["The free electrons' plasma energy is 2.45 eV (3.6 along b, 1.8 at 47° from c and 1.4 at 27° from a). The plasmon is given for light polarised in the direction in which the crystal conducts best. That polarisation's ε₁ first rises through zero at 1.28 eV, but with an ε₂ of 2.6 that is too damped to count as a plasmon. With such a loss a zero counts only if its width is under a fifth of its energy, and this one's width is 0.28 eV, which depends on the assumed damping. The lowest zero that is sharp, or has little loss, is the plasmon at 12.15 eV.", "Up to 8 eV, the mean ε₂ of the transitions between bands has a local peak of 13 at 3.7 eV. For light polarised in the direction in which the crystal conducts best, the ε₂ of the transitions between bands is already over 1 at 0.3 eV, the lowest energy that is looked at, so no onset is given. A clear window, in which it stays under 1 just above the plasmon, is looked for only where the plasmon lies under 5 eV.", "At 633 nm, depending on the polarisation, the reflectance runs from 27 to 33%, a contrast of 5 points by the unrounded values.", "Between 0.5 and 5 eV, a small sphere of it in water absorbs with its most prominent peak at 1.14 eV, where its cross-section for each volume is 14 μm² per μm³ and ε is −2.9 + 3.3i for the polarisation that absorbs most. By 5 eV that cross-section has risen further, to 44. The sphere's plasmon needs ε₁ near −3.5 and a small ε₂.", "From 0.98 eV to 1.11 eV the crystal is hyperbolic: ε₁ is negative for one polarisation and positive for another, and in both larger in size than ε₂. The loss matters least at 1.04 eV, where ε is −5.6 + 4.2i along b and 5.3 + 3.9i at 45° from c. Its lower end is set by the positive ε₁, and just beyond it ε is 4.0 + 4.1i at 9° from c. Its upper end is set by the negative ε₁, and just beyond it ε is −3.4 + 3.5i along b."]}, "run_times": {"this_property": ["r²SCAN+rVV10 single point with independent-particle optics (9 atoms, 288 k-points, 140 bands, k·p interpolation between the k-points): 61 s on 16 vCPUs (AMD EPYC)."]}}